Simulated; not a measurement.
{"formula": "CaLa2B10O19", "space_group": "C2", "property": "band gap", "method": {"name": "HSE06, without phonons or spin–orbit coupling, but for the values that name the coupling", "program": "dft"}, "notes": ["HSE06's band edges were sought on its k-mesh, at points where the ground state's bands lie at or near their edges, and where its own levels pointed to a narrower gap. So a place that symmetry doesn't fix is usually taken from those bands, and is only rough.", "Coordinates of k are in the reciprocal axes of the conventional cell."], "values": {"band_gap_eV": 7.58, "gap_type": "indirect", "valence_top_at": "Γ", "conduction_bottom_at": "near k = (0, 0.67, 0.5)", "least_direct_gap_eV": 7.62, "least_direct_gap_at": "Γ", "band_gap_with_spin_orbit_eV": 7.53}, "measured": ["Measured: band gap 8.3 eV."], "structure": {"cell": {"a": 11.047, "b": 6.572, "c": 9.117, "beta": 91.44}, "sites": [["Ca", "2a", 0, -0.0036, 0], ["La", "4c", 0.1626, 0.184, 0.6417], ["B", "4c", 0.0383, 0.5083, 0.3383], ["B", "4c", 0.0663, 0.877, 0.3735], ["B", "4c", 0.1152, 0.7452, 0.7705], ["B", "4c", 0.1726, 0.1973, 0.2916], ["B", "4c", 0.2324, 0.2059, 0.0284], ["O", "2b", 0, 0.9502, 0.5], ["O", "4c", 0.0164, 0.8937, 0.7539], ["O", "4c", 0.0707, 0.3087, 0.3659], ["O", "4c", 0.0728, 0.5389, 0.723], ["O", "4c", 0.1104, 0.6628, 0.3871], ["O", "4c", 0.1451, 0.1837, 0.1354], ["O", "4c", 0.1488, 0.7397, 0.9273], ["O", "4c", 0.1772, 0.997, 0.363], ["O", "4c", 0.1944, 0.1854, 0.8885], ["O", "4c", 0.2165, 0.8092, 0.6809]], "relaxed_in": "r²SCAN", "starting_structure": "a measured one from the Crystallography Open Database"}, "ground_state": {"method": "r²SCAN", "program": "dft", "energy_above_hull_meV_per_atom": 0, "band_gap_eV": 5.37, "magnetic_order": "none"}, "notes_on_the_results": {"notes": ["The gap with spin–orbit coupling is HSE06's, less the 0.05 eV that the coupling takes from the gap in r²SCAN on this structure."], "on_the_method": {"known_error": "In our tests on 19 crystals other than halides to which it gave over 6 eV, HSE06 missed the measured gap, mostly an edge of absorption, by 0.65 eV on average, and was usually too narrow."}}, "run_times": {"this_property": ["HSE06 single point with band energies (32 atoms, 18 k-points, bands at 5 k-points): 2.5 min on 16 vCPUs (Intel Xeon).", "r²SCAN+SOC single point with band energies (32 atoms, 36 k-points, with a search for the band edges): 6.8 min on 16 vCPUs (AMD EPYC).", "Together these used 2.5 vCPU-hours.", "Of these, the runs added for a study of the band edges with spin–orbit coupling used 1.8 vCPU-hours."]}}